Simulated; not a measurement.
{"formula": "YCuS2", "space_group": "Pnma", "property": "band gap", "method": {"name": "HSE06, without phonons or spin–orbit coupling, but for the values that name the coupling", "program": "dft", "known_error": "In our tests on 80 compounds of Cu or Ag, HSE06 missed the measured gap by 0.35 eV on average, and was usually too narrow."}, "notes": ["HSE06's band edges were sought on its k-mesh, at points where the ground state's bands lie at or near their edges, and where its own levels pointed to a narrower gap. So a place that symmetry doesn't fix is usually taken from those bands, and is only rough.", "Coordinates of k are in the reciprocal axes of the conventional cell."], "values": {"band_gap_eV": 2.67, "gap_type": "indirect", "valence_top_at": "Γ", "conduction_bottom_at": "near k = (0, 0, 0.3)", "least_direct_gap_eV": 2.75, "least_direct_gap_at": "Γ", "band_gap_with_spin_orbit_eV": 2.67}, "structure": {"cell": {"a": 13.449, "b": 3.947, "c": 6.245}, "sites": [["Y", "4c", 0.1344, 0.25, 0.0023], ["Cu", "4c", 0.4564, 0.25, 0.1214], ["S", "4c", 0.2978, 0.25, 0.2562], ["S", "4c", 0.4612, 0.25, 0.7461]], "relaxed_in": "r²SCAN", "starting_structure": "a measured one from the Crystallography Open Database"}, "ground_state": {"method": "r²SCAN", "program": "dft", "energy_above_hull_meV_per_atom": 0, "band_gap_eV": 1.9, "magnetic_order": "none"}, "notes_on_the_results": {"notes": ["Spin–orbit coupling doesn't change the gap in r²SCAN on this structure, and so is taken not to change HSE06's."]}, "run_times": {"this_property": ["HSE06 single point with band energies (16 atoms, 30 k-points, bands at 4 k-points): 2.3 min on 16 vCPUs (AMD EPYC).", "r²SCAN+SOC single point with band energies (16 atoms, 30 k-points, with a search for the band edges): 10 min on 16 vCPUs (AMD EPYC).", "Together these used 3.4 vCPU-hours.", "Of these, the runs added for a study of the band edges with spin–orbit coupling used 2.7 vCPU-hours."]}}